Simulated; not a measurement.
{"formula": "Fe2VSn", "space_group": "Fm-3m", "property": "an error bar on a formation energy", "method": {"name": "BEEF-vdW's ensemble, starting from the crystal as relaxed in r²SCAN", "program": "VASP 6.6.1", "settings": {"compare": "elements"}, "run_in": "BEEF-vdW", "as_run": ["Energies in BEEF-vdW, by VASP. Each spread is one standard deviation over its ensemble of functionals, with the structures and densities held.", "The crystal was relaxed again in BEEF-vdW, from its ground state's magnetic order, and its volume grew by 0.7%."], "by_quantity": ["formation energy: BEEF-vdW, with its ensemble's spread"], "in_general": "The crystal, its elements and competing phases are relaxed in BEEF-vdW, a trained functional with an ensemble of variants (Wellendorff et al., 2012). Of our 124 nonmagnetic compounds, 65% had a measured enthalpy within one spread. BEEF-vdW's formation enthalpies were 0.18 eV per atom too shallow for insulators, 0.12 for carbides, nitrides and borides, and about right for intermetallics. The spread misses errors that all variants share, as in NiO. VASP gives the energies, their parts, forces and stresses, and ASE makes the ensemble's members from the parts. Our own scripts step the structures to their minima, take differences between phases, and work out the members' spread and shares."}, "notes": ["Energies in BEEF-vdW, by VASP. Each spread is one standard deviation over its ensemble of functionals, with the structures and densities held.", "It wasn't set against any competing phase.", "All the ensemble's functionals are GGAs, so its spread leaves out what a U or exact exchange would do to d or f electrons with moments. Our 124 test compounds had no moments."], "values": {"formation_energy_in_BEEF-vdW_in_eV_per_atom": 0.0, "spread_of_the_formation_energy_over_BEEF-vdW's_ensemble_in_eV_per_atom": 0.097}, "structure": {"cell": {"a": 6.038}, "sites": [["Fe", "8c", 0.25, 0.25, 0.25], ["V", "4a", 0, 0, 0], ["Sn", "4b", 0.5, 0.5, 0.5]], "relaxed_in": "r²SCAN", "starting_structure": "a measured one from the Crystallography Open Database"}, "notes_on_the_results": {"notes": ["The crystal was relaxed again in BEEF-vdW, from its ground state's magnetic order, and its volume grew by 0.7%.", "Formation energy: 0.000 eV per atom, with a spread of 0.097, from ferromagnetic bcc Fe (space group Im-3m), bcc V (space group Im-3m) and grey Sn (space group Fd-3m)."], "on_the_method": {"uncertainty_of_the_calculation": {"formation energy": "0.1 eV per atom"}}}, "run_times": {"this_calculation": ["VASP, BEEF-vdW single point, 2 runs (8 atoms, spin-polarised): 2.7 min (75 k-points, light settings) and 3.6 min (392 k-points) on 16 vCPUs (AMD EPYC).", "The learned potential PET-OMat, finite-difference Hessian to precondition DFT's relaxation (8 atoms): 6 s on 4 vCPUs (Intel Xeon).", "VASP, BEEF-vdW relaxation (8 atoms, 245 k-points, spin-polarised, 5 steps): 14 min on 16 vCPUs (AMD EPYC).", "VASP, BEEF-vdW single point with its error ensemble, 4 runs: from 22 s (1 atom, 20×20×20 k-mesh) to 2.4 min (8 atoms, 392 k-points, spin-polarised) on 16 vCPUs (AMD EPYC), summing to 3.8 min.", "Together these used 6.5 vCPU-hours."]}}